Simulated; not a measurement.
{"formula": "BaYb2CuO5", "space_group": "Pnma", "property": "a calculation that gave no result", "of": "the electronic and static permittivities, Born charges and optical vibrations at Γ", "method": {"name": "the dielectric response, starting from the crystal as relaxed in r²SCAN+U (U = 3 eV on Cu)", "program": "our DFT code", "in_general": "Perturbation theory gives the electronic permittivity and, except in most magnets, the Born charges. Where it can't take the ground state's functional, another stands in. Harmonic vibrations give the ions' part. Against measurements, r²SCAN's electronic permittivity was typically 5% off (HSE06's 2%), at worst 31% high or 66% low, and the top frequency 3%. Across 120 crystals, r²SCAN's static permittivity was typically 4% off below 20, and 21% above. Our DFT code gives the electrons' response and force constants. A repeat uses VASP. Our own scripts take slopes where runs give only forces or Berry phases, impose symmetry and sum rules, find the modes, and apply Gonze and Lee's formulas."}, "notes": ["Its times may leave out other runs that it had begun."], "structure": {"cell": {"a": 12.041, "b": 5.602, "c": 7.069}, "sites": [["Ba", "4c", 0.0961, 0.25, 0.0703], ["Yb", "4c", 0.2126, 0.25, 0.6165], ["Yb", "4c", 0.4263, 0.25, 0.8971], ["Cu", "4c", 0.34, 0.25, 0.2852], ["O", "4c", 0.3992, 0.25, 0.5844], ["O", "8d", 0.0679, 0.5049, 0.6626], ["O", "8d", 0.228, 0.0026, 0.359]], "relaxed_in": "r²SCAN+U (U = 3 eV on Cu)", "starting_structure": "a measured one from the Crystallography Open Database"}, "notes_on_the_results": {"notes": ["The electrons, or their response, did not reach self-consistency."]}, "run_times": {"this_calculation": ["Our DFT code, r²SCAN+U finite-difference Γ-point phonons with their ground state, with its SCF unconverged, 2 runs (72 atoms, 48 k-points, spin-polarised): 15 to 17 min each on 32 vCPUs (AMD EPYC)."]}}